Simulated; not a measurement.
{"formula": "KPb", "space_group": "I4_1/acd", "property": "spin–orbit splittings at the band edges", "method": {"name": "r²SCAN with spin–orbit coupling", "program": "dft", "known_error": "In our tests on 11 semiconductors with no atom heavier than tellurium, r²SCAN's split-off energies were typically 5% under the measured ones (in Carrier and Wei, arXiv:cond-mat/0403409), while its gaps are usually too narrow, and its spin splittings have had only one test against measurement (Sakano et al., arXiv:1205.3005)."}, "notes": ["The bands, and so the gap, were made self-consistent with spin–orbit coupling, with no atom moved.", "The crystal has an inversion, which with time reversal keeps every level twofold, so no band's spins are split.", "Coordinates of k are in the reciprocal axes of the conventional cell."], "caution": "The crystal's structure or ground state is in some doubt; see the notes after the results.", "structure": {"origin_choice": 2, "cell": {"a": 11.614, "c": 19.024}, "sites": [["K", "16e", 0.1315, 0, 0.25], ["K", "16f", 0.1234, 0.3734, 0.125], ["Pb", "32g", 0.063, 0.1317, 0.4332]], "relaxed_in": "r²SCAN", "starting_structure": "a measured one from the Crystallography Open Database"}, "values": {"r²SCAN_gap_without_the_coupling_eV": 0.71, "r²SCAN_gap_with_the_coupling_eV": 0.69, "valence_top_at": "Γ", "conduction_bottom_at": "near k = (0.48, 0.48, 0)", "valence_spin_splitting_meV": 0, "valence_spin_splitting_coefficient_α_eV_Å": 0, "conduction_spin_splitting_meV": 0, "conduction_spin_splitting_coefficient_α_eV_Å": 0}, "ground_state": {"method": "r²SCAN", "program": "dft", "energy_above_hull_meV_per_atom": 0, "magnetic_order": "none"}, "notes_on_the_results": {"notes": ["Without the coupling, neither edge is a threefold level that lies clear of the other bands, so no split-off energy is given.", "The remaining notes are on the crystal's structure and ground state.", "Spin–orbit coupling narrows the gap in r²SCAN little, if at all. In our tests on such compounds of Pb, Bi or Po, that gap was typically 20 to 30% narrower than HSE06's, which may itself be too wide."]}, "run_times": {"this_property": ["r²SCAN+SOC single point with band energies (32 atoms, 16 k-points, with a search for the band edges over many further k-points): 71 s on 16 vCPUs (AMD EPYC)."]}}